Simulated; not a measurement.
{"material": "amorphous SiO₂/largely crystalline HfO₂ with an oxide layer of 50% Sn and 50% Te", "family": "dipole layers between amorphous silica and largely crystalline hafnia", "design": {"dopant": "Sn", "codopant": "Te", "share": 50}, "added_cations_1e14_per_cm2": {"Sn": 3.63, "Te": 3.63}, "method": "Learned potentials made this structure. NEP89 quenched the two films, and PET-MAD relaxed them, and then, with every mass set to 25 u, melted the middle of the stack at 5000 K, held it at 3200 K for 4.5 ps, cooled it to 1400 K in 9 ps and then to 100 K, and relaxed it. r²SCAN at 500 eV (PAW, Γ point, dipole correction) then relaxed it for up to 12 steps, towards 0.12 eV/Å. Atoms tagged 0 stayed where the potentials put them, and those tagged 2 moved as one body. The undoped stacks' and crystalline oxides' values were calculated beforehand in the DFT code, with the same PAW files. A threshold shift is the vacuum step of a blank, which is the same stack with a layer of HfO₂, less this stack's.", "check_against_measurements": "This method missed its check: for six elements, differences between mean shifts were 0.32 V off, where 0.25 was allowed and predicting no change gives 0.44. That supports a large change's direction, and not its size. The other quantities are unchecked. No measured shift was compared for Sn. No measured shift was compared for Te.", "limits": "There is no silicon channel, gate metal or fixed charge, and the layer was put at the interface by hand. The potentials have no explicit long-range electrostatics. PET-MAD's energies favour large dipoles more than r²SCAN's do, so it probably exaggerates differences between layers. The slab's free faces can set its gap. The melt's height is fixed by an assumed volume for each oxide, which the added thickness mostly repeats.", "note": "This is one small glass. Its step scatters from glass to glass by 0.6 to 1.2 V, depending on the layer, so only the mean of many is a prediction. A state's shares are as the DFT code divides it among the atoms, and another division would give other shares.", "zero_of_the_shifts": "The blank only adds HfO₂ to HfO₂, which should shift nothing, yet its vacuum step lies 0.26 ± 0.05 V from that of the stack with no layer, for an unknown cause. So the zero of these shifts is unsure by about that much, and those from the blank were mostly more negative than the measured ones.", "threshold_shift_of_all_cells_V": {"mean": -0.39, "standard_error": 0.078, "cells": 126, "mean_from_the_stack_with_no_layer": -0.134}, "r2SCAN": {"vacuum_step_hafnia_less_silica_eV": -1.552, "slab_gap_eV": 2.869, "highest_filled_state_shares": {"Si": 0.04, "O": 0.95, "Hf": 0.0, "Te": 0.0, "Sn": 0.01}, "lowest_empty_state_shares": {"Si": 0.0, "O": 0.51, "Hf": 0.04, "Te": 0.23, "Sn": 0.21}, "threshold_shift_V": 0.148, "largest_force_left_eV_per_angstrom": 0.103, "dopants": {"Sn": {"effective_coordination_number": 4.91, "oxygen_bond_angstrom": 2.014, "share_of_its_oxygens_on_Si": 0.06, "share_of_its_oxygens_on_Hf": 0.67}, "Te": {"effective_coordination_number": 3.17, "oxygen_bond_angstrom": 1.905, "share_of_its_oxygens_on_Si": 0.0, "share_of_its_oxygens_on_Hf": 0.58}}, "Si_O_Si_bridges": 48, "oxygens_on_one_Si": 1, "O_O_bonds": 0}, "structure_from_the_learned_potentials": {"cell_angstrom": [10.5, 10.5, 30.0], "elements": "Si O Si O O Si Si O Si O O O O Si O Si O O O O Si O Si O O Si Si Si O O O O Si O O Si O O O Si O O O Si O Si O O O O O O O Si Si O O O O O O O Si Si Si O Si O O Si O O O Hf O O O Hf Hf O Hf O O O O O O O O O O Hf O O O Hf O O O Hf O O O O O Hf O O O Hf O Hf O Hf Hf O Hf O O O O O Hf Hf O Hf Hf O O O Hf O Hf Hf O O Hf O O O Hf O Hf Hf O Te O Te O Te O O Te O Sn O O O Sn Sn O O O Sn O O O O", "tags": "000011000110111111111010000111101010110101001101010011001110000000001100122111212212122122211111112122112221221221221211122211112212211221222111111111111111111111111111", "positions_angstrom": [[4.75, 7.036, 8.824], [2.42, 5.132, 6.078], [0.911, 1.338, 6.343], [9.968, 1.146, 5.574], [8.204, 0.679, 12.211], [7.304, 5.622, 9.464], [4.015, 5.354, 6.456], [6.361, 6.863, 9.034], [9.177, 10.267, 6.007], [9.392, 7.273, 12.475], [5.536, 0.61, 12.012], [8.077, 5.046, 8.177], [9.251, 6.106, 18.518], [4.136, 0.666, 11.156], [6.313, 4.612, 10.292], [10.457, 8.242, 11.633], [3.009, 4.501, 10.43], [9.186, 0.731, 16.967], [4.512, 0.786, 9.576], [2.19, 8.571, 9.708], [1.644, 4.671, 9.567], [4.184, 5.686, 8.065], [3.006, 8.23, 11.216], [8.884, 2.545, 8.289], [4.571, 6.675, 5.668], [6.017, 2.934, 6.431], [1.333, 4.062, 6.672], [6.894, 1.367, 11.586], [1.666, 9.669, 14.705], [9.77, 4.638, 12.569], [3.288, 9.87, 11.512], [9.097, 10.41, 7.647], [0.395, 3.59, 12.022], [2.568, 8.235, 5.687], [3.406, 2.063, 11.592], [8.727, 3.839, 7.316], [10.185, 8.138, 10.028], [7.011, 1.282, 9.96], [7.56, 3.459, 6.226], [8.748, 5.817, 12.074], [10.188, 4.301, 6.678], [6.883, 2.881, 12.144], [1.618, 2.688, 5.837], [0.97, 7.788, 9.04], [1.21, 6.174, 9.208], [9.738, 0.705, 11.676], [4.386, 8.223, 7.764], [10.315, 9.781, 12.171], [6.209, 0.022, 7.683], [9.798, 0.77, 10.073], [0.701, 8.116, 7.505], [10.209, 9.089, 5.487], [0.496, 3.891, 10.43], [3.281, 3.675, 11.797], [6.171, 10.5, 6.053], [0.667, 1.459, 7.943], [8.525, 5.928, 10.483], [4.679, 4.283, 12.407], [4.172, 7.346, 10.326], [5.818, 1.536, 5.592], [7.659, 10.104, 5.477], [1.819, 3.884, 8.193], [4.148, 8.184, 6.141], [5.887, 1.155, 8.793], [1.2, 8.951, 6.201], [4.926, 4.071, 6.038], [9.696, 1.158, 8.533], [5.078, 9.391, 5.552], [10.476, 2.031, 12.273], [6.232, 4.339, 11.892], [1.77, 10.483, 6.213], [5.759, 2.565, 8.002], [9.272, 2.645, 18.673], [4.295, 2.527, 24.099], [0.295, 9.53, 22.51], [4.075, 4.179, 20.687], [9.108, 9.504, 18.943], [0.017, 9.526, 20.423], [6.961, 7.776, 22.996], [1.89, 3.843, 12.676], [4.298, 6.025, 24.098], [3.152, 0.777, 24.52], [6.863, 6.037, 19.432], [5.594, 7.775, 24.468], [6.647, 3.95, 20.709], [0.297, 6.029, 22.51], [5.546, 9.529, 22.512], [1.452, 9.477, 18.983], [0.342, 4.276, 24.465], [8.071, 2.526, 22.707], [8.074, 6.027, 22.705], [8.077, 0.788, 19.096], [4.069, 9.438, 18.647], [4.027, 6.456, 18.57], [4.051, 0.626, 20.741], [0.117, 5.984, 20.358], [9.423, 0.878, 20.569], [6.839, 8.138, 20.836], [8.402, 4.277, 24.518], [7.846, 4.318, 19.033], [5.543, 2.528, 22.512], [3.154, 7.778, 24.52], [1.293, 2.26, 18.641], [1.485, 7.732, 20.894], [0.292, 2.526, 22.507], [9.547, 2.526, 24.095], [3.151, 4.277, 24.523], [4.87, 5.872, 15.772], [5.593, 4.276, 24.468], [9.55, 9.526, 24.098], [6.667, 0.85, 20.728], [9.546, 6.026, 24.095], [0.345, 0.778, 24.467], [5.087, 5.798, 20.363], [1.71, 4.277, 22.994], [2.824, 9.528, 22.708], [7.942, 7.798, 19.185], [5.546, 6.026, 22.511], [0.829, 1.745, 15.359], [9.468, 7.687, 20.593], [1.3, 4.299, 20.845], [8.404, 0.779, 24.522], [4.297, 9.527, 24.097], [6.96, 0.777, 22.997], [4.217, 7.748, 20.688], [5.348, 9.546, 20.405], [0.085, 2.508, 17.09], [3.731, 7.707, 12.77], [2.821, 2.528, 22.709], [2.824, 6.026, 22.708], [0.148, 2.649, 20.4], [5.594, 0.778, 24.469], [1.71, 0.776, 22.993], [2.748, 7.871, 19.29], [2.617, 0.565, 17.0], [8.072, 9.527, 22.714], [1.712, 7.777, 22.994], [1.478, 7.783, 11.988], [8.403, 7.774, 24.522], [0.344, 7.778, 24.466], [6.96, 4.277, 22.994], [5.491, 0.77, 16.323], [5.513, 9.404, 16.894], [2.673, 0.676, 19.119], [6.865, 2.415, 18.453], [2.478, 0.839, 15.176], [7.331, 9.453, 15.74], [9.151, 9.732, 15.708], [1.31, 6.482, 18.652], [3.67, 5.046, 17.094], [7.239, 5.417, 12.664], [6.638, 9.699, 18.712], [6.769, 6.222, 15.958], [0.134, 4.407, 16.671], [5.14, 2.465, 20.519], [4.224, 8.632, 15.667], [1.419, 0.85, 20.811], [7.471, 4.742, 16.85], [2.785, 7.988, 14.44], [5.294, 2.473, 17.202], [9.514, 8.006, 16.563], [9.32, 4.364, 20.458], [3.909, 3.317, 16.045], [0.215, 6.38, 16.975], [5.148, 4.353, 18.08], [4.178, 2.019, 18.766], [6.607, 7.516, 17.33], [1.754, 6.808, 15.693]]}, "structure_after_r2SCAN": {"cell_angstrom": [10.5, 10.5, 30.0], "elements": "Si O Si O O Si Si O Si O O O O Si O Si O O O O Si O Si O O Si Si Si O O O O Si O O Si O O O Si O O O Si O Si O O O O O O O Si Si O O O O O O O Si Si Si O Si O O Si O O O Hf O O O Hf Hf O Hf O O O O O O O O O O Hf O O O Hf O O O Hf O O O O O Hf O O O Hf O Hf O Hf Hf O Hf O O O O O Hf Hf O Hf Hf O O O Hf O Hf Hf O O Hf O O O Hf O Hf Hf O Te O Te O Te O O Te O Sn O O O Sn Sn O O O Sn O O O O", "tags": "000011000110111111111010000111101010110101001101010011001110000000001100122111212212122122211111112122112221221221221211122211112212211221222111111111111111111111111111", "positions_angstrom": [[4.75, 7.036, 8.824], [2.42, 5.132, 6.078], [0.911, 1.338, 6.343], [9.968, 1.146, 5.574], [8.202, 0.706, 12.214], [7.308, 5.626, 9.457], [4.015, 5.354, 6.456], [6.361, 6.863, 9.034], [9.177, 10.267, 6.007], [9.421, 7.264, 12.482], [5.518, 0.612, 12.002], [8.077, 5.046, 8.177], [9.354, 6.333, 18.022], [4.129, 0.7, 11.13], [6.331, 4.612, 10.294], [10.466, 8.253, 11.637], [3.016, 4.526, 10.421], [9.298, 0.937, 16.468], [4.504, 0.797, 9.557], [2.175, 8.61, 9.685], [1.654, 4.682, 9.558], [4.184, 5.686, 8.065], [3.028, 8.278, 11.142], [8.884, 2.545, 8.289], [4.571, 6.675, 5.668], [6.017, 2.934, 6.431], [1.333, 4.062, 6.672], [6.877, 1.374, 11.591], [1.747, 9.844, 14.421], [9.771, 4.636, 12.576], [3.245, 9.927, 11.475], [9.097, 10.41, 7.647], [0.407, 3.603, 12.016], [2.568, 8.235, 5.687], [3.418, 2.102, 11.572], [8.727, 3.839, 7.316], [10.198, 8.127, 10.04], [7.0, 1.301, 9.968], [7.56, 3.459, 6.226], [8.763, 5.818, 12.063], [10.188, 4.301, 6.678], [6.861, 2.885, 12.166], [1.618, 2.688, 5.837], [0.97, 7.788, 9.04], [1.232, 6.188, 9.212], [9.727, 0.721, 11.658], [4.386, 8.223, 7.764], [10.288, 9.79, 12.158], [6.209, 0.022, 7.683], [9.79, 0.761, 10.067], [0.701, 8.116, 7.505], [10.209, 9.089, 5.487], [0.498, 3.927, 10.431], [3.289, 3.71, 11.786], [6.171, 10.5, 6.053], [0.667, 1.459, 7.943], [8.527, 5.941, 10.481], [4.683, 4.319, 12.391], [4.145, 7.357, 10.272], [5.818, 1.536, 5.592], [7.659, 10.104, 5.477], [1.819, 3.884, 8.193], [4.148, 8.184, 6.141], [5.887, 1.155, 8.793], [1.2, 8.951, 6.201], [4.926, 4.071, 6.038], [9.696, 1.158, 8.533], [5.078, 9.391, 5.552], [10.474, 2.045, 12.24], [6.234, 4.347, 11.888], [1.77, 10.483, 6.213], [5.759, 2.565, 8.002], [9.42, 2.852, 18.221], [4.44, 2.756, 23.592], [0.439, 9.759, 22.004], [4.201, 4.396, 20.197], [9.254, 9.723, 18.44], [0.162, 9.745, 19.918], [7.106, 8.005, 22.489], [1.898, 3.861, 12.666], [4.442, 6.254, 23.591], [3.296, 1.006, 24.014], [7.007, 6.259, 18.97], [5.739, 8.004, 23.961], [6.766, 4.145, 20.16], [0.442, 6.258, 22.003], [5.69, 9.758, 22.005], [1.603, 9.714, 18.488], [0.487, 4.505, 23.958], [8.216, 2.755, 22.2], [8.218, 6.256, 22.198], [8.228, 1.01, 18.606], [4.212, 9.664, 18.184], [4.134, 6.645, 18.077], [4.188, 0.868, 20.264], [0.244, 6.204, 19.872], [9.571, 1.089, 20.081], [6.976, 8.377, 20.338], [8.546, 4.506, 24.011], [7.974, 4.546, 18.499], [5.687, 2.757, 22.005], [3.298, 8.007, 24.013], [1.438, 2.474, 18.126], [1.626, 7.965, 20.391], [0.436, 2.754, 22.001], [9.691, 2.754, 23.588], [3.295, 4.506, 24.016], [4.978, 6.097, 15.332], [5.737, 4.505, 23.961], [9.694, 9.755, 23.592], [6.805, 1.093, 20.218], [9.691, 6.254, 23.588], [0.49, 1.007, 23.96], [5.213, 6.012, 19.852], [1.855, 4.506, 22.488], [2.968, 9.757, 22.201], [8.072, 8.023, 18.698], [5.69, 6.255, 22.004], [1.021, 1.928, 14.939], [9.6, 7.909, 20.096], [1.434, 4.521, 20.338], [8.548, 1.008, 24.016], [4.442, 9.756, 23.59], [7.105, 1.006, 22.49], [4.351, 7.97, 20.188], [5.48, 9.771, 19.912], [0.183, 2.7, 16.608], [3.823, 7.741, 12.585], [2.965, 2.757, 22.203], [2.969, 6.255, 22.201], [0.293, 2.871, 19.896], [5.738, 1.007, 23.963], [1.854, 1.005, 22.486], [2.885, 8.09, 18.79], [2.826, 0.785, 16.546], [8.217, 9.756, 22.207], [1.856, 8.006, 22.487], [1.504, 7.848, 12.002], [8.548, 8.003, 24.015], [0.489, 8.007, 23.959], [7.104, 4.506, 22.487], [5.609, 0.977, 15.781], [5.639, 9.647, 16.441], [2.823, 0.912, 18.627], [7.073, 2.632, 17.844], [2.633, 0.998, 14.741], [7.465, 9.643, 15.291], [9.271, 9.931, 15.22], [1.41, 6.711, 18.171], [3.813, 5.212, 16.617], [7.252, 5.421, 12.659], [6.776, 9.932, 18.224], [6.866, 6.493, 15.466], [0.184, 4.589, 16.193], [5.261, 2.687, 20.028], [4.285, 8.826, 15.339], [1.564, 1.086, 20.311], [7.62, 5.036, 16.334], [2.828, 8.152, 14.169], [5.47, 2.683, 16.667], [9.657, 8.214, 16.044], [9.449, 4.601, 19.939], [4.104, 3.541, 15.519], [0.282, 6.55, 16.517], [5.303, 4.556, 17.584], [4.384, 2.207, 18.251], [6.707, 7.729, 16.877], [1.84, 6.898, 15.317]]}, "run_times": ["melt and quench of 2 cells with the learned potential PET-MAD, 64 runs (168 atoms): 2,907 to 5,144 s each on 4 vCPUs (AMD EPYC).", "r²SCAN relaxation, 128 runs (168 atoms): 144 to 926 s each on 16 vCPUs (AMD EPYC, Intel Xeon).", "HSE06 single point, 4 runs (168 atoms): 432 to 620 s each on 16 vCPUs (AMD EPYC)."]}